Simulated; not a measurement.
{"formula": "NaMg(SO4)F·2H2O", "space_group": "P2_1/m", "property": "band gap", "method": {"name": "HSE06, without phonons or spin–orbit coupling, but for the values that name the coupling", "program": "dft"}, "notes": ["Coordinates of k are in the reciprocal axes of the conventional cell."], "structure": {"cell": {"a": 5.687, "b": 7.201, "c": 7.171, "beta": 113.2}, "sites": [["Na", "2e", 0.37, 0.25, 0.8051], ["Mg", "2a", 0, 0, 0], ["H", "4f", 0.3006, 0.5942, 0.3748], ["H", "4f", 0.4277, 0.0708, 0.3071], ["S", "2e", 0.8518, 0.25, 0.3072], ["O", "2e", 0.1123, 0.25, 0.4599], ["O", "2e", 0.6636, 0.25, 0.4077], ["O", "4f", 0.2019, 0.5825, 0.8245], ["O", "4f", 0.33, 0.5441, 0.2595], ["F", "2e", 0.118, 0.25, 0.9823]], "relaxed_in": "r²SCAN", "starting_structure": "a measured one from the Crystallography Open Database"}, "values": {"band_gap_eV": 7.2, "gap_type": "indirect", "valence_top_at": "zone-boundary point k = (0, 0, 0.5)", "conduction_bottom_at": "Γ", "least_direct_gap_eV": 7.3, "least_direct_gap_at": "Γ", "band_gap_with_spin_orbit_eV": 7.2}, "ground_state": {"method": "r²SCAN", "program": "dft", "energy_above_hull_meV_per_atom": 0, "band_gap_eV": 6.0, "magnetic_order": "none"}, "notes_on_the_results": {"notes": ["Spin–orbit coupling doesn't change the gap in r²SCAN on this structure, and so is taken not to change HSE06's."], "on_the_method": {"known_error": "In our tests on 19 crystals other than halides to which it gave over 6 eV, HSE06 missed the measured gap, mostly an edge of absorption, by 0.65 eV on average, and was usually too narrow."}}, "run_times": {"this_property": ["HSE06 single point with band energies (28 atoms, 24 k-points, bands at 4 k-points): 36 s on 16 vCPUs (Intel Xeon).", "r²SCAN+SOC single point with band energies (28 atoms, 40 k-points, with a search for the band edges over many further k-points): 33 s on 16 vCPUs (Intel Xeon).", "Together these used 18 vCPU-minutes.", "Of these, the runs added for a study of the band edges with spin–orbit coupling (methods run: r²SCAN+SOC) used 8.8 vCPU-minutes.", "A calculation may also rest on runs that weren't added for it."]}}